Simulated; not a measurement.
{"material": "amorphous SiO₂/largely crystalline HfO₂ with an oxide layer of 75% Al and 25% Ge", "family": "dipole layers between amorphous silica and largely crystalline hafnia", "design": {"dopant": "Ge", "codopant": "Al", "share": 75}, "added_cations_1e14_per_cm2": {"Al": 5.44, "Ge": 1.81}, "method": "Learned potentials made this structure. NEP89 quenched the two films, and PET-MAD relaxed them, and then, with every mass set to 25 u, melted the middle of the stack at 5000 K, held it at 3200 K for 4.5 ps, cooled it to 1400 K in 9 ps and then to 100 K, and relaxed it. r²SCAN at 500 eV (PAW, Γ point, dipole correction) then relaxed it for up to 12 steps, towards 0.12 eV/Å. Atoms tagged 0 stayed where the potentials put them, and those tagged 2 moved as one body. The undoped stacks' and crystalline oxides' values were calculated beforehand in the DFT code, with the same PAW files. A threshold shift is the vacuum step of a blank, which is the same stack with a layer of HfO₂, less this stack's.", "check_against_measurements": "This method missed its check: for six elements, differences between mean shifts were 0.32 V off, where 0.25 was allowed and predicting no change gives 0.44. That supports a large change's direction, and not its size. The other quantities are unchecked. Measured with Al alone, in other stacks: +40 mV for each 10¹⁴/cm² (Suarez-Segovia et al., IEEE Electron Device Letters), and +0.12 V for 0.56 nm of its oxide (Zheng et al., IEEE Transactions on Electron Devices, 2022). No measured shift was compared for Ge.", "limits": "There is no silicon channel, gate metal or fixed charge, and the layer was put at the interface by hand. The potentials have no explicit long-range electrostatics. PET-MAD's energies favour large dipoles more than r²SCAN's do, so it probably exaggerates differences between layers. The slab's free faces can set its gap. The melt's height is fixed by an assumed volume for each oxide, which the added thickness mostly repeats.", "note": "This is one small glass. Its step scatters from glass to glass by 0.6 to 1.2 V, depending on the layer, so only the mean of many is a prediction. A state's shares are as the DFT code divides it among the atoms, and another division would give other shares.", "zero_of_the_shifts": "The blank only adds HfO₂ to HfO₂, which should shift nothing, yet its vacuum step lies 0.26 ± 0.05 V from that of the stack with no layer, for an unknown cause. So the zero of these shifts is unsure by about that much, and those from the blank were mostly more negative than the measured ones.", "threshold_shift_of_all_cells_V": {"mean": 0.224, "standard_error": 0.083, "cells": 125, "mean_from_the_stack_with_no_layer": 0.476}, "r2SCAN": {"vacuum_step_hafnia_less_silica_eV": -1.294, "slab_gap_eV": 4.475, "highest_filled_state_shares": {"O": 0.96, "Si": 0.0, "Hf": 0.04, "Al": 0.0, "Ge": 0.0}, "lowest_empty_state_shares": {"O": 0.41, "Si": 0.0, "Hf": 0.58, "Al": 0.01, "Ge": 0.0}, "threshold_shift_V": 0.498, "largest_force_left_eV_per_angstrom": 0.08, "dopants": {"Al": {"effective_coordination_number": 3.98, "oxygen_bond_angstrom": 1.777, "share_of_its_oxygens_on_Si": 0.05, "share_of_its_oxygens_on_Hf": 0.81}, "Ge": {"effective_coordination_number": 4.05, "oxygen_bond_angstrom": 1.777, "share_of_its_oxygens_on_Si": 0.0, "share_of_its_oxygens_on_Hf": 0.75}}, "Si_O_Si_bridges": 47, "oxygens_on_one_Si": 2, "O_O_bonds": 0}, "structure_from_the_learned_potentials": {"cell_angstrom": [10.5, 10.5, 29.0], "elements": "O Si O O Si O O O Si O O O Si Si O O Si O O Si Si Si O O O O O O O Si Si O O Si O Si Si O Si O O O O O O O Si O O Si O Si O Si O Si O O O Si O O O Si O O Si Si O O O O O O Hf O O Hf O Hf O Hf O O Hf O O O O O O Hf O O Hf Hf O O Hf O Hf O O O O O O Hf Hf Hf O Hf O Hf Hf O Hf O O O O Hf O O O Hf Hf O O Hf O O O Hf O O Hf O O O Hf O O O O O O Al Al O Al Ge O Ge Al O O O O Al O O O Al O", "tags": "111010011110011110000000011011011100110100001000111110100110100100001011222122221211212122112121111122112111112221121122112212211222121112221221111111111111111111111", "positions_angstrom": [[0.254, 8.57, 12.521], [9.634, 9.674, 12.161], [5.984, 6.186, 9.314], [5.727, 4.44, 7.518], [4.918, 8.923, 11.385], [9.86, 3.636, 6.118], [4.069, 10.345, 7.857], [7.792, 7.718, 10.805], [0.697, 1.695, 12.07], [6.82, 3.855, 9.877], [5.748, 8.11, 12.483], [3.89, 1.062, 5.515], [5.192, 7.603, 6.303], [6.044, 1.142, 10.963], [0.873, 4.723, 10.173], [3.216, 5.777, 9.36], [1.605, 6.019, 9.481], [2.062, 2.992, 5.867], [9.553, 6.292, 6.276], [6.739, 4.906, 8.676], [4.602, 10.347, 6.312], [10.162, 10.208, 6.744], [0.714, 2.523, 8.055], [4.682, 3.587, 5.43], [3.867, 2.398, 7.773], [8.261, 9.219, 12.927], [2.208, 1.336, 12.536], [0.279, 1.008, 5.947], [8.896, 2.286, 9.277], [8.492, 8.642, 9.616], [3.622, 2.554, 6.154], [1.36, 7.24, 10.536], [4.829, 1.588, 11.966], [7.373, 7.901, 12.399], [6.201, 0.14, 6.479], [4.479, 6.776, 9.146], [1.012, 7.196, 12.136], [0.593, 1.516, 10.472], [4.22, 1.172, 8.799], [3.201, 0.983, 10.049], [7.399, 4.626, 5.542], [4.439, 8.884, 5.605], [8.222, 4.952, 7.99], [5.248, 6.187, 5.508], [5.671, 1.495, 9.418], [1.017, 6.368, 7.984], [5.783, 4.693, 5.926], [9.318, 7.638, 8.612], [0.025, 5.9, 12.357], [10.492, 4.51, 11.546], [3.647, 9.724, 11.986], [3.434, 0.797, 11.658], [7.275, 2.898, 19.566], [8.778, 4.847, 6.443], [6.05, 10.025, 10.946], [7.301, 9.563, 6.982], [8.658, 9.953, 6.203], [0.539, 3.261, 12.443], [2.284, 6.994, 13.08], [10.303, 7.266, 7.368], [7.422, 1.855, 11.386], [10.142, 0.188, 8.298], [4.367, 7.405, 7.673], [8.066, 3.024, 10.444], [7.586, 9.566, 8.585], [0.325, 8.695, 6.714], [10.347, 1.604, 9.066], [0.586, 2.57, 6.439], [8.974, 4.088, 11.223], [6.732, 8.081, 6.58], [9.363, 9.666, 10.554], [4.386, 7.994, 10.2], [8.792, 9.455, 21.555], [5.293, 6.732, 21.754], [1.794, 8.207, 23.14], [3.614, 4.978, 19.96], [3.535, 1.811, 23.564], [0.04, 0.37, 22.034], [5.286, 4.203, 21.558], [0.04, 5.619, 22.041], [8.44, 10.119, 17.969], [5.295, 8.206, 23.145], [5.334, 5.04, 17.837], [0.135, 0.413, 16.406], [7.041, 0.368, 22.041], [2.086, 2.417, 18.459], [7.039, 1.808, 23.569], [8.969, 2.238, 17.719], [0.043, 9.502, 23.507], [1.791, 6.732, 21.752], [6.727, 2.829, 16.596], [8.979, 4.035, 19.288], [1.789, 1.483, 21.748], [3.244, 8.089, 19.65], [8.787, 2.955, 23.145], [8.938, 8.866, 19.474], [6.996, 8.148, 19.512], [2.045, 5.655, 18.178], [2.77, 7.299, 14.973], [6.841, 5.644, 16.029], [1.787, 2.954, 23.141], [7.046, 9.502, 23.517], [1.366, 3.265, 15.732], [10.386, 8.427, 16.351], [3.542, 7.062, 23.564], [3.489, 0.068, 19.933], [4.999, 2.332, 18.673], [6.932, 1.324, 18.328], [8.648, 9.569, 16.071], [0.326, 6.768, 17.647], [0.039, 1.807, 23.565], [3.541, 5.619, 22.039], [8.792, 6.733, 21.753], [3.629, 1.026, 18.024], [1.706, 4.188, 19.493], [8.79, 1.485, 21.752], [0.283, 1.329, 18.306], [8.851, 7.195, 18.175], [3.545, 9.504, 23.516], [0.044, 7.06, 23.568], [0.0, 2.856, 19.706], [6.824, 6.688, 17.918], [5.298, 9.453, 21.559], [5.291, 1.481, 21.755], [7.164, 5.412, 19.663], [8.794, 8.206, 23.142], [7.04, 5.618, 22.042], [0.021, 5.398, 19.915], [0.82, 6.007, 15.612], [3.54, 0.369, 22.038], [7.03, 4.25, 23.519], [1.797, 9.454, 21.554], [4.263, 4.051, 15.409], [5.287, 2.956, 23.144], [6.9, 0.2, 19.974], [0.021, 0.082, 19.85], [5.202, 9.121, 19.47], [8.781, 4.205, 21.561], [7.044, 7.058, 23.57], [1.787, 4.203, 21.558], [5.491, 4.056, 19.518], [0.032, 4.25, 23.515], [3.536, 4.254, 23.516], [9.216, 3.623, 15.079], [3.392, 1.36, 16.128], [9.974, 4.781, 17.491], [7.508, 6.796, 13.538], [5.742, 4.264, 16.278], [3.324, 6.928, 18.322], [1.92, 10.184, 18.008], [3.022, 2.928, 15.594], [1.318, 9.548, 16.381], [10.128, 0.636, 12.686], [0.079, 4.414, 15.781], [6.45, 6.991, 14.944], [5.361, 10.4, 17.897], [8.056, 0.782, 15.434], [2.273, 9.244, 14.971], [5.002, 7.527, 18.078], [8.336, 2.418, 15.966], [2.287, 7.729, 17.03], [0.44, 8.179, 19.228], [4.676, 7.124, 14.977], [1.874, 9.261, 19.703], [7.198, 8.19, 16.09]]}, "structure_after_r2SCAN": {"cell_angstrom": [10.5, 10.5, 29.0], "elements": "O Si O O Si O O O Si O O O Si Si O O Si O O Si Si Si O O O O O O O Si Si O O Si O Si Si O Si O O O O O O O Si O O Si O Si O Si O Si O O O Si O O O Si O O Si Si O O O O O O Hf O O Hf O Hf O Hf O O Hf O O O O O O Hf O O Hf Hf O O Hf O Hf O O O O O O Hf Hf Hf O Hf O Hf Hf O Hf O O O O Hf O O O Hf Hf O O Hf O O O Hf O O Hf O O O Hf O O O O O O Al Al O Al Ge O Ge Al O O O O Al O O O Al O", "tags": "111010011110011110000000011011011100110100001000111110100110100100001011222122221211212122112121111122112111112221121122112212211222121112221221111111111111111111111", "positions_angstrom": [[0.464, 8.54, 12.536], [9.76, 9.567, 12.168], [5.984, 6.182, 9.301], [5.727, 4.44, 7.518], [5.0, 8.892, 11.412], [9.86, 3.636, 6.118], [4.069, 10.345, 7.857], [7.782, 7.699, 10.738], [0.725, 1.664, 12.075], [6.834, 3.86, 9.882], [5.852, 8.1, 12.516], [3.89, 1.062, 5.515], [5.192, 7.603, 6.303], [6.066, 1.127, 10.959], [0.906, 4.702, 10.151], [3.229, 5.766, 9.348], [1.619, 6.003, 9.455], [2.062, 2.992, 5.867], [9.553, 6.292, 6.276], [6.739, 4.906, 8.676], [4.602, 10.347, 6.312], [10.162, 10.208, 6.744], [0.714, 2.523, 8.055], [4.682, 3.587, 5.43], [3.867, 2.398, 7.773], [8.446, 8.979, 12.96], [2.239, 1.282, 12.521], [0.279, 1.008, 5.947], [8.889, 2.274, 9.256], [8.506, 8.643, 9.604], [3.622, 2.554, 6.154], [1.353, 7.252, 10.458], [4.846, 1.562, 11.96], [7.448, 7.775, 12.345], [6.201, 0.14, 6.479], [4.479, 6.776, 9.146], [1.123, 7.128, 12.068], [0.582, 1.508, 10.476], [4.22, 1.172, 8.799], [3.205, 0.96, 10.045], [7.399, 4.626, 5.542], [4.439, 8.884, 5.605], [8.222, 4.952, 7.99], [5.248, 6.187, 5.508], [5.676, 1.478, 9.417], [1.017, 6.368, 7.984], [5.783, 4.693, 5.926], [9.318, 7.638, 8.612], [0.046, 5.903, 12.303], [10.534, 4.491, 11.526], [3.715, 9.69, 11.989], [3.464, 0.748, 11.641], [7.766, 2.094, 19.354], [8.778, 4.847, 6.443], [6.109, 10.013, 10.956], [7.301, 9.563, 6.982], [8.658, 9.953, 6.203], [0.607, 3.246, 12.422], [2.462, 6.696, 12.828], [10.303, 7.266, 7.368], [7.437, 1.852, 11.38], [10.142, 0.188, 8.298], [4.367, 7.405, 7.673], [8.078, 3.018, 10.435], [7.586, 9.566, 8.585], [0.325, 8.695, 6.714], [10.347, 1.604, 9.066], [0.586, 2.57, 6.439], [9.02, 4.048, 11.215], [6.732, 8.081, 6.58], [9.424, 9.594, 10.576], [4.44, 7.972, 10.229], [9.309, 8.637, 21.323], [5.81, 5.914, 21.523], [2.31, 7.388, 22.908], [4.114, 4.107, 19.751], [4.051, 0.992, 23.332], [0.556, -0.448, 21.802], [5.803, 3.384, 21.326], [0.556, 4.8, 21.809], [8.982, 9.343, 17.806], [5.812, 7.387, 22.913], [5.823, 4.327, 17.631], [0.557, -0.287, 16.176], [7.557, -0.45, 21.81], [2.566, 1.666, 18.188], [7.555, 0.99, 23.337], [9.468, 1.523, 17.538], [0.56, 8.683, 23.276], [2.307, 5.913, 21.52], [7.227, 2.236, 16.448], [9.471, 3.232, 19.085], [2.306, 0.664, 21.516], [3.741, 7.35, 19.382], [9.304, 2.136, 22.913], [9.443, 8.048, 19.262], [7.487, 7.369, 19.269], [2.589, 4.939, 17.963], [3.078, 6.623, 14.712], [7.234, 4.998, 15.738], [2.304, 2.136, 22.91], [7.563, 8.683, 23.286], [1.87, 2.508, 15.38], [10.821, 7.699, 16.158], [4.059, 6.244, 23.332], [3.988, -0.694, 19.684], [5.483, 1.567, 18.419], [7.417, 0.545, 18.076], [9.075, 8.849, 15.884], [0.828, 6.007, 17.436], [0.556, 0.989, 23.333], [4.057, 4.801, 21.807], [9.308, 5.914, 21.522], [4.116, 0.278, 17.761], [2.218, 3.427, 19.245], [9.306, 0.667, 21.52], [0.762, 0.572, 18.114], [9.35, 6.38, 17.961], [4.061, 8.686, 23.284], [0.561, 6.241, 23.337], [0.508, 2.068, 19.509], [7.308, 5.938, 17.702], [5.815, 8.634, 21.327], [5.807, 0.663, 21.523], [7.671, 4.614, 19.45], [9.31, 7.387, 22.91], [7.556, 4.799, 21.811], [0.532, 4.61, 19.685], [1.314, 5.269, 15.353], [4.056, -0.45, 21.806], [7.547, 3.432, 23.287], [2.313, 8.635, 21.323], [4.748, 3.305, 15.159], [5.804, 2.138, 22.912], [7.364, -0.584, 19.729], [0.571, -0.721, 19.642], [5.702, 8.377, 19.225], [9.298, 3.386, 21.329], [7.561, 6.24, 23.338], [2.304, 3.385, 21.326], [5.998, 3.27, 19.28], [0.549, 3.432, 23.283], [4.052, 3.435, 23.284], [9.688, 2.907, 14.894], [3.908, 0.616, 15.867], [10.579, 3.983, 17.276], [7.623, 6.504, 13.279], [6.192, 3.594, 16.042], [3.815, 6.258, 18.005], [2.379, 9.453, 17.774], [3.525, 2.163, 15.292], [1.731, 8.851, 16.165], [10.183, 0.561, 12.681], [0.604, 3.656, 15.547], [6.746, 6.404, 14.787], [5.847, 9.646, 17.64], [8.359, 0.094, 15.496], [2.683, 8.59, 14.76], [5.495, 6.824, 17.798], [8.794, 1.754, 15.822], [2.716, 7.024, 16.776], [0.952, 7.394, 19.006], [4.98, 6.421, 14.763], [2.362, 8.51, 19.473], [7.61, 7.497, 15.968]]}, "run_times": ["melt and quench of 2 cells with the learned potential PET-MAD, 64 runs (165 atoms): 2,256 to 6,742 s each on 4 vCPUs (AMD EPYC, Intel Xeon).", "r²SCAN relaxation, 128 runs (165 atoms): 96 to 715 s each on 16 vCPUs (AMD EPYC, Intel Xeon).", "HSE06 single point, 4 runs (165 atoms): 383 to 537 s each on 16 vCPUs (AMD EPYC)."]}